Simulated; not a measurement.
{"formula": "CeY3S6", "space_group": "P2_1/m", "property": "electric field gradients and quadrupole couplings", "method": {"name": "r²SCAN", "program": "dft", "known_error": "In our tests on 74 crystals, none a known magnet or with a U, 83 quadrupole couplings lay typically 10% from the measured ones, but small ones can be far off, and in four salts with nearly degenerate d orbitals Fe's Mössbauer splittings were mostly 1.6 to 3 times too large."}, "notes": ["The gradients are for atoms at rest. Vzz is the tensor's principal value of largest size. A coupling is the size of eQVzz/h, for the isotope's tabulated quadrupole moment Q (Stone, IAEA, INDC(NDS)-0833, 2021). A site's number counts its element's sites in the structure's order.", "Spin–orbit coupling is left out, which can move the gradients at and beside Ce. In our tests it moved some heavy elements' by next to nothing, and Bi's in Bi₂Se₃ by over half.", "The gradients are those of the magnetic state, whose order, uneven filling of the orbitals or slight distortion can give a site a gradient or an asymmetry that the structure's symmetry forbids. Where it makes a site's atoms differ, the largest is given. An NQR line leaves out the hyperfine field of that order, which would split it.", "The remaining notes are on the crystal's structure and ground state.", "r²SCAN leaves the 4f electron of trivalent Ce at the Fermi level, which can make an insulator a metal. A partly filled 4f shell has several states in r²SCAN, and a calculation can end in one that is up to 0.1 eV per atom above the lowest.", "Beside the open 4f shell of trivalent Ce, Eu or Yb, the gap in r²SCAN usually opens at the 4f levels, and was 4 to 8 times too narrow in our tests on five oxides.", "r²SCAN can choose the wrong magnetic order, or give one to a crystal that really has none."], "caution": "Some of these results are doubtful; see the notes after them.", "structure": {"cell": {"a": 11.098, "b": 4.008, "c": 11.361, "beta": 108.73}, "sites": [["Ce", "2e", 0.0487, 0.25, 0.1936], ["Y", "2e", 0.1611, 0.25, 0.5865], ["Y", "2e", 0.4408, 0.25, 0.3328], ["Y", "2e", 0.6797, 0.25, 0.0017], ["S", "2e", 0.1177, 0.25, 0.9627], ["S", "2e", 0.395, 0.25, 0.5589], ["S", "2e", 0.4775, 0.25, 0.1114], ["S", "2e", 0.7347, 0.25, 0.7721], ["S", "2e", 0.8046, 0.25, 0.2511], ["S", "2e", 0.9178, 0.25, 0.5935]], "relaxed_in": "r²SCAN", "starting_structure": "a calculated one from the Materials Project"}, "values": {"sites": {"Ce": {"Vzz_1e21_V_per_m2": null}, "Y1": {"Vzz_1e21_V_per_m2": 2.66, "asymmetry": 0.43}, "Y2": {"Vzz_1e21_V_per_m2": 3.07, "asymmetry": 0.84}, "Y3": {"Vzz_1e21_V_per_m2": -3.79, "asymmetry": 0.04}, "S1": {"Vzz_1e21_V_per_m2": -2.79, "asymmetry": 0.02, "Vzz_axis": "towards a neighbouring Ce", "isotope": "33S", "quadrupole_coupling_size_MHz": 4.68, "highest_NQR_line_MHz": 2.34}, "S2": {"Vzz_1e21_V_per_m2": 0.65, "asymmetry": 0.8, "Vzz_axis": "at 55° to its shortest bond (to Y)", "isotope": "33S", "quadrupole_coupling_size_MHz": 1.09, "highest_NQR_line_MHz": 0.603}, "S3": {"Vzz_1e21_V_per_m2": 1.03, "asymmetry": 0.01, "Vzz_axis": "at 82° to its shortest bond (to Y)", "isotope": "33S", "quadrupole_coupling_size_MHz": 1.74, "highest_NQR_line_MHz": 0.868}, "S4": {"Vzz_1e21_V_per_m2": -2.08, "asymmetry": 0.34, "Vzz_axis": "along c (towards a neighbouring Y)", "isotope": "33S", "quadrupole_coupling_size_MHz": 3.49, "highest_NQR_line_MHz": 1.78}, "S5": {"Vzz_1e21_V_per_m2": -1.44, "asymmetry": 0.82, "Vzz_axis": "along b", "isotope": "33S", "quadrupole_coupling_size_MHz": 2.42, "highest_NQR_line_MHz": 1.34}, "S6": {"Vzz_1e21_V_per_m2": -3.24, "asymmetry": 0.09, "Vzz_axis": "towards a neighbouring Y", "isotope": "33S", "quadrupole_coupling_size_MHz": 5.44, "highest_NQR_line_MHz": 2.72}}}, "ground_state": {"method": "r²SCAN", "program": "dft", "energy_above_hull_meV_per_atom": 0, "magnetic_order": "antiferromagnetic", "kind_of_order_is_decided_in_this_method": false}, "notes_on_the_results": {"notes": ["In 10²¹ V/m², Vzz comes out as −3.9 (asymmetry 0.43) at Ce. That isn't given as a value, since the f shell may be partly filled, and this calculation can't be relied on for which of its orbitals are filled.", "By Löwdin's projections, S1's p orbital along the axis of Vzz holds 1.62 electrons, and the two across it 1.57 each on average; S4's p orbital along the axis of Vzz holds 1.64 electrons, and the two across it 1.59 each on average; S6's p orbital along the axis of Vzz holds 1.65 electrons, and the two across it 1.58 each on average. These counts move charge from anions to cations, so they compare only between sites with like neighbours, and to about 0.03 electron. In our tests an imbalance of under 0.2 electron followed the gradient poorly.", "Where the asymmetry is near 1, Vzz's sign and axis say little.", "The remaining notes are on the crystal's structure and ground state.", "The magnetic order is undecided, since the lowest states are too close to rank with confidence.", "The gap depends on the order: in r²SCAN and on the same k-points, another state, with a net moment of 1.0 μB per formula unit, has a gap that is 0.09 eV narrower."]}, "run_times": {"this_property": ["r²SCAN single point with electric field gradients (40 atoms, 48 k-points, spin-polarised): 27 min on 16 vCPUs (AMD EPYC).", "r²SCAN single point (40 atoms, 48 k-points, spin-polarised): 29 min on 16 vCPUs (AMD EPYC).", "Together these used 15 vCPU-hours."]}}